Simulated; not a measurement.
{"formula": "La5Ga2Sn2", "space_group": "Cmce", "property": "relaxed structure and formation energy", "method": {"name": "r²SCAN", "program": "dft", "known_error": "On alloys and other crystals with few anions or none in our tests, it missed measured formation enthalpies by 0.05 eV per atom and volumes by 1.5% on average. Its competing phases and elements may have used any of our builds. Put on one zero, their energies agreed within 0.13 meV per atom in nine of ten, but about one magnetic run in fifty ended in another state."}, "notes": ["A learned potential took the relaxation's first steps, and DFT finished it. No distortion of lower symmetry was looked for, except any that an order of spins or orbitals brings, so the crystal may be unstable against one.", "The values with spin–orbit coupling rest on a further run, with no atom moved. All the others leave it out.", "The hull is built from a list of measured and predicted phases of these elements, in the same method. Most of those were relaxed by a learned potential and then loosely by DFT, which in a few left the potential's cell as it was.", "The states at the Fermi level are averaged over about 0.1 eV.", "A label such as La1 counts that element's sites, in the structure's order.", "The formation energy is relative to double hcp La, α-Ga and grey Sn.", "Our list of phases has no other structure of this formula, so none was compared.", "r²SCAN puts grey tin, the reference for Sn, about 0.1 eV per atom too far below white tin, the metal (against the real difference in Mehl et al., arXiv:2010.07168). So a metal's formation energy can be about 0.1 eV too high for each Sn atom, as our fit to measured intermetallics also finds, with a wide scatter. That changes its energy above the hull only where elemental Sn is a competing phase."], "values": {"formation_energy_eV_per_atom": -0.736, "energy_above_hull_meV_per_atom": 59, "cohesive_energy_eV_per_atom": 4.28, "band_gap_eV": 0.0, "states_at_fermi_level_per_eV_per_atom": 0.64, "unenhanced_sommerfeld_coefficient_mJ_per_K2_per_mol_of_atoms": 1.51, "density_g_per_cm3": 6.17, "volume_Å3_per_atom": 32.03, "magnetic_order": "none", "formation_energy_with_spin_orbit_eV_per_atom": -0.74, "band_gap_with_spin_orbit_eV": 0.0, "states_at_fermi_level_with_spin_orbit_per_eV_per_atom": 0.64, "dimensions_of_bonding": 3, "is_polar": false, "nearest_neighbours_Å": {"Ga–Ga": 2.65, "La–Sn": 3.27, "La–Ga": 3.32}, "neighbours": {"La1": "4 Ga (2 at 3.37 and 2 at 3.38 Å), 2 Sn at 3.40 Å and 8 La (4 at 3.81 and 4 at 3.85 Å)", "La2": "3 Sn (1 at 3.27, 1 at 3.30 and 1 at 3.31 Å), 3 Ga (1 at 3.32, 1 at 3.35 and 1 at 3.39 Å) and 3 La (1 at 3.81, 1 at 3.85 and 1 at 3.94 Å)", "Ga": "1 Ga at 2.65 Å and 8 La at 3.32 to 3.39 Å", "Sn": "7 La at 3.27 to 3.40 Å"}, "lowest_mixture_of_other_formulas": [{"formula": "La4Sn3", "space_group": "I-43d", "share_of_atoms": 0.518, "formation_energy_eV_per_atom": -0.931, "structure_is_by_analogy": true}, {"formula": "LaGa", "space_group": "Cmcm", "share_of_atoms": 0.333, "formation_energy_eV_per_atom": -0.69, "structure_is_from": "the Materials Project"}, {"formula": "La5Ga3", "space_group": "P4/ncc", "share_of_atoms": 0.148, "formation_energy_eV_per_atom": -0.557, "structure_is_from": "the Materials Project"}], "energy_above_that_mixture_meV_per_atom": 59}, "structure": {"cell": {"a": 16.495, "b": 8.373, "c": 8.349}, "sites": [["La", "4a", 0, 0, 0], ["La", "16g", 0.1374, 0.1765, 0.3279], ["Ga", "8f", 0, 0.1124, 0.612], ["Sn", "8d", 0.206, 0, 0]], "relaxed_in": "r²SCAN", "before_relaxation": {"source": "a calculated one from the Alexandria database", "space_group": "Cmce", "cell": {"a": 16.425, "b": 8.376, "c": 8.331}, "sites": [["La", "4a", 0, 0, 0], ["La", "16g", 0.1371, 0.1798, 0.3252], ["Ga", "8f", 0, 0.1127, 0.614], ["Sn", "8d", 0.2086, 0, 0]]}}, "notes_on_the_results": {"notes": ["No lower state came from starting with parallel spins."]}, "run_times": {"relaxation_and_ground_state": ["The learned potential PET-MAD, first guess at the structure, which DFT may not use (18 atoms): 18 s on 4 vCPUs (AMD EPYC).", "r²SCAN single point (18 atoms, 16 k-points, spin-polarised): 73 s on 4 vCPUs (Intel Xeon).", "r²SCAN single point, 4 runs (18 atoms): from 7 s (90 k-points, light settings) to 15 s (90 k-points, spin-polarised, light settings) on 16 vCPUs (AMD EPYC), summing to 47 s.", "r²SCAN relaxation (18 atoms, 90 k-points, 5 steps): 22 s on 16 vCPUs (AMD EPYC).", "r²SCAN single point with band energies (18 atoms, 90 k-points, bands at 91 k-points): 34 s on 16 vCPUs (AMD EPYC).", "r²SCAN single point with density of states (18 atoms, 36 k-points, 288-point k-mesh for the density of states): 14 s on 16 vCPUs (AMD EPYC).", "r²SCAN+SOC single point with density of states (18 atoms, 36 k-points, 288-point k-mesh for the density of states): 61 s on 16 vCPUs (AMD EPYC).", "Together these used 54 vCPU-minutes."]}}